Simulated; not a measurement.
{"formula": "ThCo2Si2", "space_group": "I4/mmm", "property": "plasma frequency and Fermi velocity", "method": {"name": "r²SCAN", "program": "The DFT code and BoltzTraP2 26.3.1", "known_error": "In our tests on 28 metals, its plasma frequencies missed the measured ones by 13% in the median and were mostly too high, most of all in the magnets Fe and FeSn, at 1.7 and 2.6 times the measured."}, "notes": ["BoltzTraP2 interpolated the bands from 264 irreducible k-points. The sums over the Fermi surface are at 300 K, without spin–orbit coupling. The plasma frequency is Drude's, unscreened. All electrons are taken to have one mean free path λ, which isn't calculated. Correlations that make electrons heavier are left out.", "These are the figures of the magnetic order that is given, and can change much with that order.", "The remaining notes are on the crystal's structure and ground state.", "r²SCAN can give a metal moments that are too large, or that the real one lacks, and can choose the wrong order."], "caution": "The crystal's structure or ground state is in some doubt; see the notes after the results.", "values": {"plasma_frequency_eV": 4.28, "rms_fermi_velocity_1e5_m_per_s": 4.55, "resistivity_times_mean_free_path_1e-16_ohm_m2": 13.1, "lowest_plasma_frequency_eV": 3.78, "highest_plasma_frequency_eV": 5.13, "resistivity_times_mean_free_path_along_best_axis_1e-16_ohm_m2": 9.78, "resistivity_times_mean_free_path_along_worst_axis_1e-16_ohm_m2": 15.7, "spin_polarisation_of_current_percent": 25}, "structure": {"cell": {"a": 4.062, "c": 9.482}, "sites": [["Th", "2a", 0, 0, 0], ["Co", "4d", 0, 0.5, 0.25], ["Si", "4e", 0, 0, 0.364]], "relaxed_in": "r²SCAN", "starting_structure": "a calculated one from the Materials Project"}, "ground_state": {"method": "r²SCAN", "program": "dft", "energy_above_hull_meV_per_atom": 0, "magnetic_order": "ferromagnetic"}, "notes_on_the_results": {"notes": ["The plasma frequency is 3.78 eV in the ab plane and 5.13 along c, with a root mean square of 4.28.", "The resistivity times λ is 15.7 × 10⁻¹⁶ Ω m² in the ab plane and 9.78 along c, with a harmonic mean of 13.1.", "The mean plasma frequency is 3.38 eV for the majority spin and 2.61 eV for the minority spin, which add in squares. In these sums the two spins have 0.30 and 0.23 states per eV and atom, with root-mean-square velocities of 4.77 and 4.23 × 10⁵ m/s. With one relaxation time, the current's spin polarisation is 25%, in favour of the majority spin.", "The remaining notes are on the crystal's structure and ground state.", "Learned potentials relaxed some other structures of this formula and put them higher, and DFT didn't calculate them, so one may still be lower."]}, "run_times": {"this_property": ["r²SCAN single point with band energies (5 atoms, 1,152 k-points, bands at 100 k-points, spin-polarised): 16 s on 4 vCPUs (AMD EPYC).", "r²SCAN single point with band energies, 2 runs (5 atoms, 1,152 k-points, spin-polarised): 10 s (bands at 264 k-points) and 10 s (bands at 320 k-points) on 16 vCPUs (AMD EPYC).", "BoltzTraP2, band interpolation and Boltzmann transport, 2 runs (5 atoms, 8 bands): 12 s (100 irreducible k-points) and 15 s (264 irreducible k-points) on 4 vCPUs (AMD EPYC).", "Together these used 8.2 vCPU-minutes."]}}